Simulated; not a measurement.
{"formula": "PBr7", "space_group": "Pnma", "property": "refractive index and optical absorption", "method": {"name": "r²SCAN+rVV10 by independent particles, moved to HSE06's gap, without excitons, local fields, phonons or spin–orbit coupling", "program": "dft", "known_error": "In our tests on 54 crystals with direct gaps over 1.2 eV, it missed the refractive index measured below the gap by 3% on average, while Abbe numbers were about a quarter too high, and absorption near the edge was often only half the measured."}, "notes": ["Local fields would lower the index and the absorption most for light polarised perpendicular to its chains.", "The onsets share the error of HSE06's gap. In our tests on 150 semiconductors to which it gave 1 to 4 eV, HSE06 missed the measured gap by 0.3 eV on average, and was up to about 1 eV too narrow in ionic ones.", "The remaining notes are on the crystal's structure and ground state.", "The gap of a halide in r²SCAN+rVV10 is typically 25 to 35% too narrow, by our tests."], "caution": "Some of these results are doubtful; see the notes after them.", "values": {"refractive_index_at_long_wavelengths": 2.26, "electronic_permittivity": 5.12, "refractive_index_at_589_nm": 2.55, "refractive_index_at_589_nm_by_polarisation": {"along a": 2.83, "along b": 2.24, "along c": 2.54}, "birefringence_at_long_wavelengths": 0.433, "birefringence_at_589_nm": 0.59, "abbe_number": null, "onset_of_direct_absorption_at_1_per_μm_eV": 2.48, "onset_above_band_gap_eV": 0.06, "onset_of_direct_absorption_at_10_per_μm_eV": 2.64, "direct_absorption_at_589_nm_per_μm": 0, "efficiency_of_an_ideal_solar_cell_0.5_μm_thick_by_direct_absorption_percent": 12.7}, "structure": {"cell": {"a": 9.432, "b": 7.595, "c": 14.328}, "sites": [["P", "4c", 0.1124, 0.25, 0.153], ["Br", "4c", 0.0708, 0.25, 0.3017], ["Br", "4c", 0.065, 0.25, 0.5232], ["Br", "4c", 0.0848, 0.25, 0.7985], ["Br", "4c", 0.3121, 0.25, 0.8766], ["Br", "4c", 0.4137, 0.25, 0.4223], ["Br", "8d", 0.2369, 0.0226, 0.1133]], "relaxed_in": "r²SCAN+rVV10", "starting_structure": "a measured one from the Crystallography Open Database"}, "ground_state": {"method": "r²SCAN+rVV10", "program": "dft", "energy_above_hull_meV_per_atom": 0, "magnetic_order": "none"}, "notes_on_the_results": {"notes": ["Every transition is moved up by 0.69 eV, which makes the least direct gap 2.42 eV, as in HSE06. That is also its band gap.", "The transition across r²SCAN+rVV10's least direct gap, at Γ, is forbidden or nearly so: its Kane energy 2|p|²/m is under 0.01 eV. The first transition at that point whose mean Kane energy is 1 eV or more lies 0.18 eV higher.", "The polarisations' onsets lie close together: their spread, from where one reaches 1 per μm to where all do, is 0.08 eV.", "Up to 9 eV, the mean ε₂, smoothed, has 7 peaks, of which the lowest in energy and the most prominent are 3.7 at 2.9 eV, 9.5 at 3.5 eV, 6.6 at 4.3 eV and 3.4 at 5.4 eV.", "The mean index rises by 0.5387 from 656 to 486 nm, for an Abbe number of 2.9, which doesn't count, since the crystal absorbs at or near those wavelengths.", "Sunlight (AM1.5G) offers 7.3 mA/cm² above the band gap of 2.41 eV, of which a film 500 nm thick on a mirror, with no reflection at its front, absorbs 6.5. With only the radiative loss of a perfect absorber with that gap, a film's efficiency would be 12.7%.", "Spin–orbit coupling, which is left out, narrows the band gap by 0.08 eV, and may move the onsets by as much.", "The remaining notes are on the crystal's structure and ground state.", "Its volume ends 6% smaller than in the measured structure from which it began. The calculation leaves out thermal and zero-point expansion."]}, "run_times": {"this_property": ["HSE06 single point with band energies (32 atoms, 4 k-points, bands at 8 k-points): 45 s on 32 vCPUs (AMD EPYC).", "r²SCAN+rVV10 single point with independent-particle optics, 2 runs (32 atoms, 16 k-points): 42 s (1 k-point for the optics, 62 empty bands) and 9.9 min (177 empty bands) on 16 vCPUs (AMD EPYC).", "Together these used 3.2 vCPU-hours."]}}